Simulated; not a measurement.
{"formula": "SrYAgSe3", "space_group": "Cmcm", "property": "band gap under pressure", "method": {"name": "r²SCAN+rVV10, from cells of slightly less and more volume with the shape and atoms relaxed, at 0 K", "program": "dft", "known_error": "In our tests of r²SCAN on nine mostly stiff crystals without moments, the gap's dE/d ln V was on average 1.0 eV from the measured one and its dE/dP 7 meV per GPa, though a soft crystal's error per GPa can be many times that."}, "notes": ["The remaining notes are on the crystal's structure and ground state.", "r²SCAN+rVV10 puts Cu's and Ag's filled d levels too high, so such a compound's gap is typically 0.6 to 1.1 eV too narrow, and can close."], "caution": "Some of these results are doubtful; see the notes after them.", "structure": {"cell": {"a": 4.163, "b": 13.716, "c": 10.627}, "sites": [["Ag", "4c", 0, 0.4723, 0.25], ["Sr", "4c", 0, 0.7547, 0.25], ["Y", "4a", 0, 0, 0], ["Se", "4c", 0, 0.0892, 0.25], ["Se", "8f", 0, 0.3584, 0.0548]], "relaxed_in": "r²SCAN+rVV10", "starting_structure": "a calculated one, made by putting other elements into a structure from the Materials Project or the Crystallography Open Database and relaxing it with the learned potential PET-OMat"}, "values": {"gap_slope_with_pressure_meV_per_GPa": -30.1, "gap_slope_with_log_volume_eV": 1.55, "least_direct_gap_slope_with_log_volume_eV": 0.55, "hydrostatic_bulk_modulus_GPa": 51.7}, "ground_state": {"method": "r²SCAN+rVV10", "program": "dft", "energy_above_hull_meV_per_atom": 9, "band_gap_eV": 1.72, "magnetic_order": "none"}, "notes_on_the_results": {"notes": ["With 2% less and more volume (steps of 0.02 in ln V), and the shape and atoms relaxed, the pressure changes by +1.08 and −0.98 GPa, which is a bulk modulus of 51.7 GPa. Each 1% of volume changes a by 0.26%, b by 0.39% and c by 0.36%.", "The r²SCAN+rVV10 gap changes by −32 meV when squeezed and by +30 meV when stretched, so dE/d ln V is 1.55 eV and dE/dP is −30.1 meV per GPa.", "The least direct gap changes by −12 meV when squeezed and by +10 meV when stretched, so its dE/d ln V is 0.55 eV and its dE/dP is −10.7 meV per GPa.", "A slope of under 1 eV in the volume is within the method's error, so even its sign is unsure.", "The remaining notes are on the crystal's structure and ground state.", "The crystal lies 9 meV per atom above another structure of this formula, one from Alexandria in space group P2_1/m."]}, "run_times": {"this_property": ["r²SCAN+rVV10 relaxation in a fixed cell, 6 runs (12 atoms, 144 k-points): from 8 s (1 step) to 26 s (3 steps) on 16 vCPUs, summing to 1.7 min.", "r²SCAN+rVV10 single point with band energies, 2 runs (12 atoms, 48 k-points, bands at 31 k-points): 27 s each on 4 vCPUs (Intel Xeon).", "r²SCAN+rVV10 single point with band energies (12 atoms, 48 k-points, bands at 54 k-points): 9 s on 16 vCPUs (AMD EPYC).", "Together these used 33 vCPU-minutes."]}}